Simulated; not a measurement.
{"formula": "Y3Pd4In7", "space_group": "C2/m", "property": "electric field gradients and quadrupole couplings", "method": {"name": "r²SCAN", "program": "our DFT code", "known_error": "In our tests on 74 crystals, 83 quadrupole couplings of various elements lay typically 10% from the measured ones, and within 25% four times in five, though small ones can be far off."}, "notes": ["The gradients are for atoms at rest. Vzz is the tensor's principal value of largest size. A coupling is the size of eQVzz/h, for the isotope's tabulated quadrupole moment Q (Stone, IAEA, INDC(NDS)-0833, 2021). A site's number counts its element's sites in the structure's order.", "Spin–orbit coupling is left out, which can move the gradients at and beside In. In our tests it moved some heavy elements' by next to nothing, and Bi's in Bi₂Se₃ by over half."], "caution": "Some of these results are doubtful; see the notes after them.", "values": {"sites": {"Y1": {"Vzz_1e21_V_per_m2": 3.35, "asymmetry": 0.28}, "Y2": {"Vzz_1e21_V_per_m2": 5.66, "asymmetry": 0.48}, "Pd1": {"Vzz_1e21_V_per_m2": 2.84, "asymmetry": 0.94, "isotope": "105Pd", "quadrupole_coupling_size_MHz": 45.3, "highest_NQR_line_MHz": 12.1}, "Pd2": {"Vzz_1e21_V_per_m2": -2.12, "asymmetry": 0.99, "isotope": "105Pd", "quadrupole_coupling_size_MHz": 33.9, "highest_NQR_line_MHz": 8.99}, "In1": {"Vzz_1e21_V_per_m2": -11.4, "asymmetry": 0.13, "Vzz_axis": "at 22° to its shortest bond (to Pd)", "isotope": "115In", "quadrupole_coupling_size_MHz": 213, "highest_NQR_line_MHz": 35.4}, "In2": {"Vzz_1e21_V_per_m2": 12.8, "asymmetry": 0.59, "Vzz_axis": "at 81° to its shortest bond (to Pd)", "isotope": "115In", "quadrupole_coupling_size_MHz": 238, "highest_NQR_line_MHz": 38.6}, "In3": {"Vzz_1e21_V_per_m2": 5.71, "asymmetry": 0.83, "Vzz_axis": "towards a neighbouring Pd", "isotope": "115In", "quadrupole_coupling_size_MHz": 107, "highest_NQR_line_MHz": 16.7}, "In4": {"Vzz_1e21_V_per_m2": -8.75, "asymmetry": 0.73, "Vzz_axis": "at 23° to its shortest bond (to Pd)", "isotope": "115In", "quadrupole_coupling_size_MHz": 163, "highest_NQR_line_MHz": 26.0}}}, "structure": {"cell": {"a": 16.651, "b": 4.426, "c": 10.118, "beta": 124.96}, "sites": [["Y", "2a", 0, 0, 0], ["Y", "4i", 0.3067, 0, 0.2998], ["Pd", "4i", 0.119, 0, 0.8366], ["Pd", "4i", 0.3383, 0, 0.7294], ["In", "2c", 0, 0, 0.5], ["In", "4i", 0.1606, 0, 0.4263], ["In", "4i", 0.3178, 0, 0.9712], ["In", "4i", 0.4945, 0, 0.7123]], "relaxed_in": "r²SCAN", "starting_structure": "a calculated one from the Alexandria database"}, "ground_state": {"method": "r²SCAN", "program": "our DFT code", "energy_above_hull_meV_per_atom": 48, "magnetic_order": "none"}, "notes_on_the_results": {"notes": ["By Löwdin's projections, In1's p orbital along the axis of Vzz holds 0.86 electrons, and the two across it 0.68 each on average; In2's p orbital along the axis of Vzz holds 0.62 electrons, and the two across it 0.80 each on average; In4's p orbital along the axis of Vzz holds 0.82 electrons, and the two across it 0.73 each on average. These counts move charge from anions to cations, so they compare only between sites with like neighbours, and to about 0.03 electron. In our tests an imbalance of under 0.2 electron followed the gradient poorly.", "The gradient at Pd1 and Pd2 is what is left of large parts that cancel. In our repeats of gradients over 0.3 × 10²¹ V/m² that passed our other checks, our DFT code's and VASP's sizes differed by over a quarter at 3 of 36 sites of Pd and 12 of 55 of Pt.", "At Y1, Y2, Pd1 and Pd2, a coarser mesh of k-points may change the gradient by up to a quarter, or by 0.04 × 10²¹ V/m² where it is small.", "Where the asymmetry is near 1, Vzz's sign and axis say little."]}, "run_times": {"this_property": ["Our DFT code, r²SCAN single point with electric field gradients, 2 runs (14 atoms): 14 s (288 k-points) and 33 s (675 k-points) on 16 vCPUs (AMD EPYC).", "Our DFT code, r²SCAN single point (14 atoms, 288 k-points): 28 s on 16 vCPUs (AMD EPYC).", "Together these used 20 vCPU-minutes."]}}